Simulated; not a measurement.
{"formula": "Fe3Te2", "space_group": "Ibam", "property": "orbital make-up of the electronic states", "method": {"name": "r²SCAN+rVV10, with Löwdin's projections of the states", "program": "our DFT code", "known_error": "In our tests on 61 crystals, our DFT code and VASP agreed within 0.05 eV on a centre and 1 point on a share nine times in ten, but another choice of orbitals often changes a share by 10 to 60% of itself, and typically moves a centre by 0.1 eV, or by 0.3 for an early metal's d and 0.7 for a metal's p."}, "notes": ["Our DFT code projects the states on free atoms' orbitals, made orthogonal by Löwdin's method, and our own script averages over energy, so counts and shares are approximate.", "A shell's centre is the mean energy of the middle 80% of its filled states, over all its element's atoms, and its marks are the means around their 10% and 90% points. Its count includes its share of the bonds, so a formally empty shell has one too.", "Energies are from the Fermi level, and states are counted down to −12 eV, or −17 for Te 5s and Te 5p. A shell may have gaps between its marks, so its centre is a mean and needn't be a level. Weight in a distant band can pull a mark far out, and the centre too.", "Densities of states are of both spins, and are converged to about 5%, except beside narrow peaks and in dips. Those at the Fermi level are averaged over about 0.1 eV, so beside a steep edge they take in its tail.", "The rest of the states lies in shells that aren't named, such as most elements' outer s, or in no orbital, as between the atoms. Most metals' empty p shells aren't projected on, so their neighbours' counts and shares take in part of that weight.", "These states are calculated without spin–orbit coupling, which would split Te 5p.", "The remaining notes are on the crystal's structure and ground state.", "r²SCAN+rVV10 can give a metal moments that are too large, or that the real one lacks, and can choose the wrong order.", "r²SCAN puts the magnetic metals Cr, Fe and Co too low in energy beside many of their compounds, so this crystal's energy above the hull may be too high."], "caution": "The crystal's structure or ground state is in some doubt; see the notes after the results.", "values": {"filled_shells": {"Fe 3d": {"electrons_per_atom": 6.7, "centre_eV": -2.83, "lower_mark_eV": -4.8, "upper_mark_eV": -0.8}, "Te 5s": {"electrons_per_atom": 1.9, "centre_eV": -11.88, "lower_mark_eV": -12.7, "upper_mark_eV": -7.0}, "Te 5p": {"electrons_per_atom": 4.5, "centre_eV": -3.65, "lower_mark_eV": -6.0, "upper_mark_eV": -0.9}}, "states_at_the_fermi_level_per_eV_per_atom": 0.45, "mean_states_per_eV_per_atom_in_ranges_from_the_fermi_level": {"−1.5 to 0 eV": 0.86, "−0.3 to 0 eV": 0.63, "0 to 0.3 eV": 0.43, "0 to 1.5 eV": 0.62}, "shares_at_the_fermi_level_percent": {"Fe 3d": 55, "Te 5p": 40, "Te 5s": 1, "the rest": 5}, "states_at_the_fermi_level_per_eV_per_atom_of_its_element": {"Fe 3d": 0.41, "Te 5s": 0.006, "Te 5p": 0.45}}, "structure": {"cell": {"a": 6.235, "b": 14.088, "c": 4.691}, "sites": [["Fe", "4a", 0, 0, 0.25], ["Fe", "8j", 0.1416, 0.4439, 0], ["Te", "8j", 0.2402, 0.1365, 0]], "relaxed_in": "r²SCAN+rVV10", "starting_structure": "a calculated one from the Alexandria database"}, "ground_state": {"method": "r²SCAN+rVV10", "program": "our DFT code", "energy_above_hull_meV_per_atom": 70, "magnetic_order": "antiferromagnetic"}, "notes_on_the_results": {"notes": ["Within 1.5 eV of the Fermi level the density of states, per eV and atom and averaged over about 0.1 eV, is highest (1.18) at −1.25 eV. Within 1.5 eV of the Fermi level it is lowest (0.41) at +0.70 eV.", "The remaining notes are on the crystal's structure and ground state.", "Another structure of this formula, one built by analogy in space group P2_1/m, lies 12 meV per atom below the crystal."]}, "run_times": {"this_property": ["Our DFT code, r²SCAN+rVV10 single point with density of states (20 atoms, 144 k-points, 770-point k-mesh for the density of states, spin-polarised): 4.3 min on 16 vCPUs (Intel Xeon)."]}}